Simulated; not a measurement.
{"subject": "Diffusion of one W adatom at a close-packed step of Al(100)", "series": ["Adatoms at a close-packed step of Al(100), in which the adatom changes", "W adatoms at a close-packed step of metals' fcc (100) faces, in which the substrate's metal changes"], "substrate": "The cell has Al₈₀ and one adatom, in 11.28 × 12.93 Å at 84°, and is 23.8 Å high. It was cut from the fcc crystal (a = 3.990 Å in r²SCAN+rVV10), with close-packed rows along x, and its lowest 40 atoms are held. The slab is the vicinal (9 1 1) face, whose straight steps have no kinks and lie only four or five rows apart. The clean slab was relaxed in each semilocal method, also from one random shake, which found nothing lower by over 0.02 eV. No other reconstruction was tried, whatever the real face does.", "method": {"r²SCAN+rVV10": "Plane-wave PAW in the DFT code, with a cutoff of 450 eV (the middle of a smooth one), 3 × 3 k-points centred on Γ, Gaussian smearing of 0.15 eV extrapolated to zero, and a dipole correction. Spin is collinear, with a free moment. Each site and saddle is converged to 0.03 eV/Å on DFT's own forces, and each saddle's DFT curvature along its path is negative or nearly zero, unless a doubt says otherwise. Forces had an SCF tolerance of 1e-6 eV an atom, which is looser than the default. Each energy had the default, and the program's search for lower electronic states.", "PBEsol": "Converged in the same way at its own lattice constant (+0.6%), with a cutoff of 420 eV. r²SCAN+rVV10's points didn't give its barriers, so it had a search of its own, from those paths.", "RPBE": "Converged in the same way at its own lattice constant (+1.9%), with a cutoff of 420 eV. r²SCAN+rVV10's points didn't give its barriers, so it had a search of its own, from those paths.", "search": "The learned potential PET-MAD-S v1.6.0 and then PET-OMat-S v1.0.0, corrected to this case's 40 r²SCAN+rVV10 points, proposed the structures. From 20 unlike places it found 4 sites and traced 7 paths between sites, and 5 exchanges with one surface atom, of which DFT followed the lowest if it came within about 0.6 eV of the hops. Every energy here is DFT's, but which sites a saddle joins, and the stability of each point in other directions, rest on that corrected potential.", "left_out": "The energies have no zero-point or thermal part, and no spin–orbit coupling. The cell is neutral, and the surface has no defects but those named."}, "known_errors": ["Against 5 measured barriers along steps, r²SCAN+rVV10's median error is 35% (0.27 eV), and against 10 measured Ehrlich–Schwoebel barriers it is 0.15 eV (120% of their mean size), with 0.68 eV the worst. PBEsol's are 39% and 136%, and RPBE's 30% and 98%. Always guessing the median measured value would err by 18% and 0.05 eV (44%), so both miss our marks. It was noticed afterwards that one measured descent probably counts from a trap at the step's brink. Counted so, r²SCAN+rVV10's median error falls to 0.10 eV (85%), which still misses. Real steps have kinks, at which descent can be easier. On flat faces, mostly of metals, r²SCAN+rVV10's barriers have a median error of 26% against 87 measurements, which misses our mark of 20%.", "Against 26 measured adsorption energies of metal atoms, nearly all on metals, r²SCAN+rVV10's median error is 26% (0.53 eV; always guessing the measured median gives 15%), and it binds too strongly in 21. That misses our mark of 10%.", "A harder search from other starts, begun on another potential, was made for 7 random cases of this sort (1 slower one had not ended, and may do worse). It changed none of 27 barriers by over 0.03 eV, and 1 more had a value in only one of the searches. Rearranged structures are only met by chance, and it met one over 0.1 eV below the usual search's lowest in none of those cases.", "In 4 random cases at steps, one more layer with a finer k-mesh and more vacuum changed barriers by a mean of 0.02 eV (4% of their mean size) and at most 0.05 eV, and adsorption energies by a mean of 0.01 eV (1% or less of their mean size) and at most 0.01 eV. It changed one case's Ehrlich–Schwoebel barriers by more, from +0.09 to -0.06 eV by a hop, and from -0.07 to -0.16 by exchange. Wider terraces weren't tried. "], "meanings": "An adsorption energy is from the clean slab and the free atom, and is negative where the atom binds. The terrace's hop runs along the step, between the first and second rows behind the edge's own. A barrier for descending counts from the lowest site at the brink, or from the terrace's if the brink has none. An Ehrlich–Schwoebel barrier is the descent's saddle less that of the terrace's hop. In an exchange the adatom takes the place of an atom of the edge, and pushes it out to the step's foot. Exchange on the terrace and along the foot isn't covered, though on some (100) faces it is the terrace's easier move.", "doubts": ["Some of these results are doubtful; see the notes after them."], "energies_eV": {"barrier for hopping along the step's foot": {"r²SCAN+rVV10": 0.47}, "barrier for descending by a hop": {"r²SCAN+rVV10": 2.121, "RPBE": 2.158}, "barrier for descending by exchange": {"r²SCAN+rVV10": 0.013, "RPBE": 0.003}, "adsorption energy at the step's foot": {"r²SCAN+rVV10": -5.176, "PBEsol": -6.207, "RPBE": -4.997}}, "not_found": ["r²SCAN+rVV10 has no barrier for hopping on the terrace, as its search found no stable site or no path for that.", "PBEsol has no barrier for hopping on the terrace, as its search found no stable site or no path for that.", "RPBE has no barrier for hopping on the terrace, as its search found no stable site or no path for that.", "PBEsol has no barrier for descending by a hop, as the paths that were tried lead down into a rearranged structure.", "The barrier for hopping along the step's foot isn't given in PBEsol and RPBE, as a structure that it uses has a whole endless row of the surface slid along, which only so small a cell allows.", "The adsorption energy in the rearranged structure isn't given in r²SCAN+rVV10, as a structure that it uses has a whole endless row of the surface slid along, which only so small a cell allows."], "agreement_between_methods": ["The adsorption energy at the step's foot spans 1.210 eV among these 3 methods, or 22% of their mean size.", "Of descent by a hop and descent by exchange, descent by exchange is lower in r²SCAN+rVV10 and RPBE.", "They agree on the sign of each energy that more than one of them gives."], "sites_and_saddles_in_r²SCAN+rVV10": {"site at the brink": {"nearest_neighbours_A": "2 Al at 2.49, 2 Al at 2.50, 1 Al at 2.71", "distance_beyond_the_edge's_row_A": -1.28, "height_over_the_edge's_row_A": 1.06, "most_displaced_atom_of_the_slab": "Al, by 0.37 Å", "adatom's_Hirshfeld_moment_muB": 1.27, "cell's_moment_muB": 1.19, "change_in_the_work_function_eV": -0.14, "atoms_around_the_adatom_A": "W 0.00 0.00 0.00; Al 1.62 1.71 -0.79; Al -1.61 1.72 -0.80; Al -1.62 -1.48 -1.20; Al 1.62 -1.48 -1.20; Al 0.00 0.37 -2.69; Al 0.00 3.33 -2.49"}, "saddle of the descent by a hop": {"nearest_neighbours_A": "2 Al at 2.55", "distance_beyond_the_edge's_row_A": 0.71, "height_over_the_edge's_row_A": 1.83, "most_displaced_atom_of_the_slab": "Al, by 0.20 Å", "adatom's_Hirshfeld_moment_muB": 3.96, "cell's_moment_muB": 4.09, "change_in_the_work_function_eV": -0.38, "adatom's_rough_share_of_the_motion_along_the_path": 0.9, "atoms_around_the_adatom_A": "W 0.00 0.00 0.00; Al 1.60 -0.38 -1.95; Al -1.61 -0.38 -1.95; Al -0.01 1.41 -3.46; Al 1.40 -3.15 -2.31; Al -1.41 -3.15 -2.32"}, "saddle of the descent by exchange": {"nearest_neighbours_A": "1 Al at 2.48, 1 Al at 2.49, 1 Al at 2.50, 1 Al at 2.52, 1 Al at 2.64", "distance_beyond_the_edge's_row_A": -1.24, "height_over_the_edge's_row_A": 0.92, "most_displaced_atom_of_the_slab": "Al, by 0.61 Å", "adatom's_Hirshfeld_moment_muB": 1.23, "cell's_moment_muB": 1.15, "change_in_the_work_function_eV": -0.1, "adatom's_rough_share_of_the_motion_along_the_path": 0.34, "atoms_around_the_adatom_A": "W 0.00 0.00 0.00; Al -1.40 1.94 -0.64; Al -1.44 -1.71 -1.09; Al 1.85 1.54 -0.66; Al 1.78 -1.46 -1.04; Al 0.16 0.34 -2.61; Al -2.64 0.39 -2.86; Al 0.23 3.26 -2.39; Al 0.20 -2.43 -3.35"}, "site at the step's foot": {"nearest_neighbours_A": "2 Al at 2.47, 1 Al at 2.54, 1 Al at 2.55, 1 Al at 2.66, 1 Al at 2.87", "distance_beyond_the_edge's_row_A": 2.81, "height_over_the_edge's_row_A": -0.8, "most_displaced_atom_of_the_slab": "Al, by 0.33 Å", "adatom's_Hirshfeld_moment_muB": 0.21, "cell's_moment_muB": 0.24, "change_in_the_work_function_eV": -0.06, "atoms_around_the_adatom_A": "W 0.00 0.00 0.00; Al -1.66 -1.16 -1.41; Al 1.67 -1.16 -1.40; Al -1.57 1.85 -0.77; Al 1.55 1.88 -0.75; Al 0.01 -2.64 0.32; Al 0.00 0.62 -2.80; Al -2.87 -2.86 0.37; Al 2.88 -2.89 0.37"}, "saddle along the step's foot": {"nearest_neighbours_A": "1 Al at 2.40, 1 Al at 2.58, 1 Al at 2.59, 1 Al at 2.68, 1 Al at 2.83, 1 Al at 2.85", "distance_beyond_the_edge's_row_A": 2.13, "height_over_the_edge's_row_A": -0.12, "most_displaced_atom_of_the_slab": "Al, by 0.62 Å", "adatom's_Hirshfeld_moment_muB": 0.5, "cell's_moment_muB": 0.52, "change_in_the_work_function_eV": -0.09, "adatom's_rough_share_of_the_motion_along_the_path": 0.15, "atoms_around_the_adatom_A": "W 0.00 0.00 0.00; Al -0.01 -0.36 -2.37; Al 1.42 -2.16 -0.02; Al -1.42 -2.16 -0.03; Al -0.01 2.28 -1.40; Al 2.49 -0.08 -1.35; Al -2.51 -0.08 -1.35; Al 0.00 -3.13 -2.42; Al -2.85 2.59 -1.43; Al 2.85 2.59 -1.43"}, "rearranged structure": {"nearest_neighbours_A": "1 Al at 2.65, 1 Al at 2.66, 1 Al at 2.68, 1 Al at 2.71, 1 Al at 2.74, 1 Al at 2.76, 1 Al at 2.80, 2 Al at 2.82, 1 Al at 2.85", "distance_beyond_the_edge's_row_A": 4.53, "height_over_the_edge's_row_A": -2.2, "most_displaced_atom_of_the_slab": "Al, by 2.65 Å, with its neighbours 1 Al at 2.59, 1 Al at 2.71, 1 Al at 2.72, 1 Al at 2.82, 1 Al at 2.84, 1 W at 2.85, 1 Al at 2.87, 1 Al at 2.90 Å", "adatom's_Hirshfeld_moment_muB": 0.0, "change_in_the_work_function_eV": -0.08, "atoms_around_the_adatom_A": "W 0.00 0.00 0.00; Al -1.19 -1.68 1.66; Al -1.39 1.50 -1.69; Al 1.43 1.52 -1.68; Al -1.38 -1.27 -1.96; Al 2.72 -0.15 0.31; Al 1.46 -1.24 -1.99; Al -2.79 -0.05 0.27; Al 1.38 2.28 0.91; Al -1.35 2.32 0.88; Al 0.24 -2.83 -0.17; Al 0.03 0.45 -3.79; Al -2.90 -2.95 -0.12"}}, "clean_surface": {"work_function_eV": {"r²SCAN+rVV10": 4.39, "PBEsol": 4.31, "RPBE": 4.2}}, "free_atom": {"moment_muB": {"r²SCAN+rVV10": 6.0, "PBEsol": 6.0, "RPBE": 6.0}, "note": "Each is that method's lowest state, while the real atom has 4 unpaired electrons (by ASE's table)."}, "notes_on_the_results": {"doubts": ["RPBE converged on a lower minimum than the one given, which the search's last paths don't include, so it may have missed a lower site.", "The search met a structure in which the atom has gone beneath the surface, or displaced or reacted with its atoms, and which is 1.70 eV lower in r²SCAN+rVV10, 1.54 eV lower in PBEsol and 1.96 eV lower in RPBE. So any barriers are those of a metastable adatom, and the barrier to that structure, which wasn't calculated, may be lower.", "In PBEsol a path between sites leads down into a rearranged structure, on the corrected potential. It wasn't counted as a hop, so the atom may well sink or react before it hops, and no rates are given.", "At the rearranged structure an atom far from the adatom has moved by 1.5 Å, so its energy probably depends on the cell's size."]}, "run_times": ["r²SCAN+rVV10 relaxation of a bulk metal in the DFT code (1 atoms): 7 s on 8 vCPUs (AMD EPYC).", "r²SCAN+rVV10 relaxation of a clean slab (80 atoms): 227 s on 16 vCPUs (Intel Xeon 6975P-C).", "search for sites and paths on the learned potential PET-MAD-S v1.6.0 (81 atoms): 1,321 s on 8 vCPUs (AMD EPYC).", "r²SCAN+rVV10 single points that steer the search in the DFT code, 7 runs (81 atoms): 58 to 233 s each on 16 vCPUs (AMD EPYC, Intel Xeon).", "search for sites and paths on the learned potential PET-OMat-S v1.0.0, corrected to the DFT points so far, 20 runs (81 atoms): 259 to 1,089 s each on 8 vCPUs (AMD EPYC, Intel Xeon).", "r²SCAN+rVV10 points that settle a minimum, and its search for lower states, in the DFT code, 3 runs (81 atoms): 269 to 677 s each on 16 vCPUs (Intel Xeon).", "r²SCAN+rVV10 points that settle a saddle, and its search for lower states, in the DFT code, 6 runs (81 atoms): 287 to 1,043 s each on 16 vCPUs (Intel Xeon).", "r²SCAN+rVV10 single point of a clean slab, with the search for lower states, in the DFT code (80 atoms): 194 s on 16 vCPUs (Intel Xeon).", "r²SCAN+rVV10 states of a free atom in the DFT code (1 atoms): 31 s on 8 vCPUs (AMD EPYC).", "r²SCAN+rVV10 single points for the adatom's vibrations in the DFT code, 2 runs (81 atoms): 229 to 343 s each on 16 vCPUs (AMD EPYC, Intel Xeon).", "PBEsol relaxation of a bulk metal in the DFT code (1 atoms): 5 s on 8 vCPUs (AMD EPYC).", "PBEsol relaxation of a clean slab, 2 runs (80 atoms): 22 to 77 s each on 16 vCPUs (Intel Xeon).", "PBEsol single point of a clean slab, with the search for lower states, in the DFT code (80 atoms): 128 s on 16 vCPUs (Intel Xeon).", "PBEsol states of a free atom in the DFT code (1 atoms): 13 s on 8 vCPUs (AMD EPYC).", "PBEsol points that settle a minimum, and its search for lower states, in the DFT code, 3 runs (81 atoms): 106 to 146 s each on 16 vCPUs (AMD EPYC).", "PBEsol points that settle a saddle, and its search for lower states, in the DFT code, 11 runs (81 atoms): 125 to 403 s each on 16 vCPUs (AMD EPYC, Intel Xeon).", "PBEsol single points that steer the search in the DFT code, 7 runs (81 atoms): 45 to 137 s each on 16 vCPUs (AMD EPYC, AMD EPYC 9755, Intel Xeon, Intel Xeon 6975P-C).", "search for sites and paths on the learned potential PET-OMat-S v1.0.0, corrected to the DFT points so far (81 atoms): 595 s on 16 vCPUs (AMD EPYC).", "RPBE relaxation of a bulk metal in the DFT code (1 atoms): 6 s on 8 vCPUs (AMD EPYC).", "RPBE relaxation of a clean slab, 2 runs (80 atoms): 27 to 114 s each on 16 vCPUs (Intel Xeon, Intel Xeon 6975P-C).", "RPBE single point of a clean slab, with the search for lower states, in the DFT code (80 atoms): 258 s on 16 vCPUs (AMD EPYC 9755).", "RPBE states of a free atom in the DFT code (1 atoms): 13 s on 8 vCPUs (AMD EPYC).", "RPBE points that settle a minimum, and its search for lower states, in the DFT code, 4 runs (81 atoms): 190 to 400 s each on 16 vCPUs (AMD EPYC, Intel Xeon).", "RPBE points that settle a saddle, and its search for lower states, in the DFT code, 13 runs (81 atoms): 82 to 1,124 s each on 16 vCPUs (AMD EPYC, Intel Xeon).", "RPBE single points that steer the search in the DFT code, 5 runs (81 atoms): 28 to 180 s each on 16 vCPUs (AMD EPYC, AMD EPYC 9755, Intel Xeon 6975P-C)."]}